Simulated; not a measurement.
{"formula": "Y2Bi2O7", "space_group": "Fd-3m", "property": "magnetic moments under pressure", "method": {"name": "r²SCAN, from cells of slightly less and more volume with the shape and atoms relaxed, at 0 K", "program": "dft", "known_error": "In our tests of r²SCAN on three strongly magnetic metals, the net moment's fall with pressure was within 12% of the measured one in two of them, but three times too small in YFe₂, and in 29 crystals whose d ln m/d ln V was 1 or more, another meta-GGA found no magnetic order in half, and typically differed by a factor of two in the rest."}, "notes": ["The values leave out spin–orbit coupling.", "The remaining notes are on the crystal's structure and ground state.", "Without a U, r²SCAN can turn an insulating oxide or halide with moments into a metal.", "r²SCAN can give a metal moments that are too large, or that the real one lacks, and can choose the wrong order."], "caution": "Some of these results are doubtful; see the notes after them.", "structure": {"origin_choice": 2, "cell": {"a": 10.821}, "sites": [["Y", "16c", 0, 0, 0], ["Bi", "16d", 0.5, 0.5, 0.5], ["O", "8a", 0.125, 0.125, 0.125], ["O", "48f", 0.3984, 0.125, 0.125]], "relaxed_in": "r²SCAN", "starting_structure": "a calculated one from the Materials Project"}, "values": {"log_moment_slope_with_log_volume": null, "hydrostatic_bulk_modulus_GPa": 141}, "ground_state": {"method": "r²SCAN", "program": "dft", "energy_above_hull_meV_per_atom": 146, "magnetic_order": "ferromagnetic", "kind_of_order_is_decided_in_this_method": false}, "notes_on_the_results": {"notes": ["With 2% less and more volume (steps of 0.02 in ln V), and the shape and atoms relaxed, in the same magnetic order, the pressure changes by +2.94 and −2.69 GPa, which is a bulk modulus of 141 GPa.", "The integral of the spin density's size, which is 0.08 μB per atom, changes by −17.34% when squeezed and by +37.92% when stretched. Those make no single slope, as where the spin state changes. The squeezed side alone gives a d ln m/d ln V of 8.67 and the stretched side 18.96, and neither counts as a result.", "A small strain leads to a lower energy, so the structure may be unstable, and these results are for it with its symmetry kept.", "The remaining notes are on the crystal's structure and ground state.", "Another structure of this formula, one from the Materials Project in space group P2_1, lies 31 meV per atom below the crystal.", "The magnetic order is undecided, since the lowest states are too close to rank with confidence.", "By the formula's charges, its Bi has a partly filled s shell, so in the real crystal those ions may split into two valences, and have no moments. In our tests the lowest forms of BaBiO₃, SrBiO₃ and BiO₂ had two Bi sites and no moments."]}, "run_times": {"this_property": ["r²SCAN relaxation in a fixed cell, 3 runs (22 atoms, 7×7×7 k-mesh, spin-polarised): from 14 s to 35 s (both of those: 3 steps) on 16 vCPUs, summing to 83 s."]}}